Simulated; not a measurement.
{"formula": "As2TeSe2", "space_group": "C2/m", "property": "point defect", "of": {"defect": "N on Se's site", "site": ["Se", "4i", 0.1373, 0, 0.9653]}, "method": {"name": "r²SCAN+rVV10 supercell at one k-point, searched from several starting structures in PBEsol, corrected for its size, and set against HSE06's band edges", "program": "VASP 6.6.1, with our DFT code for the band edges and the permittivity, and pydefect 0.10.1 for the correction", "known_error": "Twenty-four acceptors' levels were 0.26 eV from measured ones on average, and mostly too deep; formation energies were 0.5 eV off for Schottky and Frenkel pairs, nearly all in halides, and a like calculation of neutral oxygen vacancies was 0.8 eV off."}, "notes": ["Charges from +1 to −1 were calculated, in a supercell of 50 atoms whose images lie 9.5 Å apart. There, at one mean-value k-point, away from Γ, VASP relaxed eleven defect structures with PBEsol, and then, with r²SCAN+rVV10, the best at each charge that the defect held. A relaxation stops, often at its first step in the second functional, once it is predicted to gain under 4 meV more in the first or 8 meV in the second, and that gain is counted. One that runs out of steps may have up to 50 meV left. The size correction (after Kumagai and Oba) uses a static permittivity of 16 to 173 by axis. Of two sites it is on the one that is lowest at a charge of −1, by 0.03 eV in PBEsol. Its other charges were started only there, and on another site its levels may differ.", "Only the nearest neighbours are listed, so longer bonds may be left out.", "The remaining notes are on the crystal's structure and ground state.", "Without spin–orbit coupling, a narrow gap in r²SCAN+rVV10 of a compound of Sb, Te, Hg or Tl can be too wide as well as too narrow."], "caution": "Some of these results are doubtful; see the notes after them.", "values": {"stable_charges": null, "transition_levels": null, "formation_energy_with_fermi_level_at_valence_band_top_eV": null, "formation_energy_with_fermi_level_in_mid_gap_eV": null}, "structure": {"cell": {"a": 14.327, "b": 3.842, "c": 9.507, "beta": 94.86}, "sites": [["As", "4i", 0.1178, 0, 0.4333], ["As", "4i", 0.2952, 0, 0.8632], ["Te", "4i", 0.4738, 0, 0.7213], ["Se", "4i", 0.1373, 0, 0.9653], ["Se", "4i", 0.2662, 0, 0.3298]], "relaxed_in": "r²SCAN+rVV10", "starting_structure": "a calculated one, made by putting other elements into a structure from the Materials Project or the Crystallography Open Database and relaxing it with the learned potential PET-OMat"}, "ground_state": {"method": "r²SCAN+rVV10", "program": "our DFT code", "energy_above_hull_meV_per_atom": 2, "magnetic_order": "none"}, "notes_on_the_results": {"notes": ["The band edges are HSE06's, by our DFT code, 1.0 eV apart. Aligned by the mean electrostatic potential, HSE06's valence-band top lies 0.13 eV below r²SCAN+rVV10's, and its conduction-band bottom 0.15 eV above r²SCAN+rVV10's, whose gap is 0.71 eV with the supercell's settings. These values leave out spin–orbit coupling, which narrows the ground state's gap by 0.06 eV. Unless it is said below, a deep level stays put while those edges move, so its depth changes by that edge's shift.", "The defect's levels aren't settled, since at a charge of +1 and 0 the whole cell rearranged. Started from the same rearrangement, the perfect supercell falls by 0.11 eV in PBEsol, so at the search's rough settings the crystal itself isn't stable.", "The study goes on without counting those runs of the defect, so none of the numbers below is settled. That leaves no calculated state at a charge of 0, though one there may be stable. It may lie far lower, so any formation energy below may be far too high, and any charge beyond those that were calculated is a guess. As the Fermi level rises through the gap, the defect's charge goes from 0 to −1. (0/−1) isn't settled: at a charge of 0, a state that holds its hole may be missing. It isn't known whether the defect can turn positive.", "At a charge of −1, it has 3 As at 1.91 to 1.95 Å, where Se had 3 As at 2.54 to 2.65 Å, and lies 0.8 Å off the site.", "Formation energy, not settled: 2.42 eV with the Fermi level in mid-gap (2.92 eV or less at the valence-band top and 1.92 eV at the conduction-band bottom), under the conditions of growth that favour the defect most, with chemical potentials, counted from the elements at 0 K, of −1.03 eV for N and −0.23 eV for Se, in equilibrium with elemental As, N₂ gas at 1000 K and 1 bar and solid As₂Se₃ from the Materials Project. These energies put the crystal 2 meV per atom above its competing phases of other formulas, which is within the functional's error, so it is taken as level with them, which narrows the chemical potentials' range or fixes them.", "At a charge of +1, 0 and −1 at least one starting structure didn't settle, or rearranged the whole cell, and is left out.", "These further numbers aren't settled. A state at a charge of 0 isn't counted, since the whole cell rearranged. If it is counted, then by r²SCAN+rVV10's own states, at +1, 0 and −1, (0/−1) lies 1.18 eV inside the valence band, and the uncounted state at a charge of 0 misses being stable by 1.18 eV. A carrier in a wide orbital is counted from its band edge there, and moves with it from r²SCAN to HSE06. The energy of so spread an electron depends on the cell. At its one k-point, the perfect crystal's lowest empty level lies 0.17 eV above the conduction-band bottom. A rearranged cell's energy may include the 0.11 eV that the perfect supercell gains too."]}, "run_times": {"this_property": ["Our DFT code, r²SCAN single point, 2 runs (10 atoms): 8 s (40 k-points) and 13 s (144 k-points) on 4 vCPUs (AMD EPYC).", "Our DFT code, r²SCAN single point with band energies (10 atoms, 108 k-points, bands at 158 k-points): 12 s on 16 vCPUs (AMD EPYC).", "Our DFT code, r²SCAN single point with band energies, 4 runs (10 atoms): from 11 s (108 k-points, bands at 11 k-points) to 17 s (80 k-points, bands at 4 k-points) on 4 vCPUs (AMD EPYC), summing to 56 s.", "Our DFT code, HSE06 single point with band energies (10 atoms, 60 k-points, bands at 8 k-points): 3.5 min on 16 vCPUs (AMD EPYC).", "Our DFT code, r²SCAN DFPT Γ-point phonons, permittivity and Born charges with their ground state (10 atoms, 108 k-points, further k-points of its own for the field's response): 2.0 min on 16 vCPUs (AMD EPYC).", "Our DFT code, r²SCAN DFPT Γ-point phonons with their ground state (10 atoms, 432 k-points): 2.4 min on 16 vCPUs (AMD EPYC).", "pydefect, finite-size charge corrections, 10 runs: 2 to 4 s each on 4 vCPUs (Intel Xeon), summing to 29 s.", "Its runs, timed or not, include those on the perfect crystal, and any on an element, but not those behind its hull of competing phases."]}}